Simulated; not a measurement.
{"formula": "Sc2AgZn", "space_group": "Fm-3m", "property": "optical response and colour of a metal", "method": {"name": "r²SCAN", "program": "dft", "known_error": "In our tests on 21 metals, its reflectance near 633 nm missed the measured one by 4 percentage points in the median, but by 19 to 28 in copper, TiN and AuAl₂, and in an earlier test by 38 in VN."}, "notes": ["The spectrum is that of independent particles, without local fields or spin–orbit coupling. The free electrons' damping isn't calculated, but taken as 0.1 eV. The transitions between bands are smeared by 0.1 eV, and their lifetimes, which would smooth peaks and dips, are left out.", "A reflectance is a flat surface's at normal incidence, and the colour is that of its mirror reflection in daylight. They and ε are means over polarisations. The film is free-standing and has that mean ε, and the sunlight is AM1.5G. The sphere is far smaller than the wavelength, and a value for a range is a mean over photon energy.", "r²SCAN puts the filled d bands of Ag too high, so any transitions from them begin too low, in a true metal by some tenths of an eV.", "The lowest plasmon is taken as the first energy at which ε₁ rises through zero with an ε₂ under 2, or under 5 if that zero is sharp. The strongest peak of energy loss can lie far higher. Over 8 eV ε₁ often grazes zero, so the plasmon can be many eV wide, and another zero could have counted. Its energy hasn't been tested against measurement."], "values": {"unscreened_plasma_energy_of_free_electrons_eV": 5.16, "lowest_plasmon_eV": 12.42, "interband_onset_eV": null, "reflectance_percent": {"450 nm": 43, "550 nm": 39, "633 nm": 44, "650 nm": 44}, "permittivity_at_633_nm": {"ε1": -0.11, "ε2": 11}, "interband_ε2": {"0.5 eV": 18, "0.75 eV": 6.7, "1 eV": 6.3, "1.25 eV": 12, "1.5 eV": 12, "2 eV": 10, "3 eV": 8.6, "5 eV": 6.8}, "plasmonic_quality_−ε1/ε2_at_633_nm": 0.01, "colour_CIELAB": {"L*": 70, "a*": 3, "b*": -2, "C*": 4}, "sunlight_absorbed_by_an_opaque_piece_percent": 47, "daylight_through_a_10_nm_film_percent": 40, "absorption_of_a_small_sphere_in_water_um2_per_um3": {"400 to 700 nm": 22, "700 to 1350 nm": 11}, "mean_interband_ε2_from_800_to_2500_nm": 9.6}, "structure": {"cell": {"a": 6.757}, "sites": [["Sc", "8c", 0.25, 0.25, 0.25], ["Ag", "4a", 0, 0, 0], ["Zn", "4b", 0.5, 0.5, 0.5]], "relaxed_in": "r²SCAN", "starting_structure": "a calculated one from the Materials Project"}, "ground_state": {"method": "r²SCAN", "program": "dft", "energy_above_hull_meV_per_atom": 13, "magnetic_order": "none"}, "notes_on_the_results": {"notes": ["The mean ε₁ first rises through zero at 1.99 eV, but with an ε₂ of 11 that is too damped to count as a plasmon. The lowest zero that is sharp, or has little loss, is the plasmon at 12.42 eV.", "Up to 8 eV, the mean ε₂ of the transitions between bands has local peaks of 13 at 1.4 eV and 11 at 5.8 eV. It is already over 1 at 0.3 eV, the lowest energy that is looked at, so no onset is given. A clear window, in which it stays under 1 just above the plasmon, is looked for only where the plasmon lies under 5 eV.", "Between 0.5 and 5 eV, a small sphere of it in water absorbs with its most prominent peak at 4.84 eV, where its cross-section for each volume is 51 μm² per μm³ and ε is 1.3 + 6.8i. The sphere's plasmon needs ε₁ near −3.5 and a small ε₂."]}, "run_times": {"this_property": ["r²SCAN single point with independent-particle optics (4 atoms, 9×9×9 k-mesh, 60 bands, k·p interpolation between the k-points): 23 s on 4 vCPUs (AMD EPYC)."]}}